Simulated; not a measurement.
{"property": "core-level binding energies and their shifts (XPS)", "surface": "bare monoclinic ZrO₂(-111)", "species": "acetone (acetone), adsorbed whole. Its O is bonded to 1 Zr of the surface; 1 of its C is bonded to 1 O of the surface. Within the slab 1 Zr–O bond opened.", "structure_from": "r²SCAN+rVV10 in our DFT code relaxed it, after a search with a learned potential. It's the lowest structure found in which the adsorbate stays whole, and its reactions, which may lead lower, weren't searched for. In that functional it lies at -1.64 eV from the clean slab and the free adsorbate.", "series": ["Core levels after adsorption of acetone on bare oxides, changing the oxide"], "slab": "The slab was cut from the bulk crystal, with 3 trilayers, of which the lowest is held. Its back is bare and relaxed. Here its cell has 73 O, 36 Zr, 3 C and 6 H in all, on 1.33 nm², which makes 0.75 of the added species per nm².", "definition": "A binding energy is the energy that takes one electron out of that atom's core shell, with the other electrons relaxed and the nuclei held, as in the main line of an X-ray photoelectron spectrum (XPS). It counts from the clean face's vacuum level, with the substrate's own lines held where they are on the clean face, as spectra are aligned in practice. A measured spectrum counts from the sample's Fermi level, and so lies several eV lower, so it's the distances between the lines here, the substrate's included, that compare with one. A shift is this line less the other, so that a positive one is a higher binding energy. Its initial-state part is the change in the depth of the shell's Kohn–Sham level without a hole, and its final-state part is the rest, which is negative where the hole is better screened. Satellites, multiplets and vibrations are left out.", "method": "Plane-wave PAW DFT in VASP 6.6.1, in r²SCAN, HSE06 and PBEsol, all on that one structure, with a cutoff of 450 eV, real-space projectors, Gaussian smearing of 0.05 eV, the Γ point, and the Coulomb kernel cut off across the vacuum. The PAW files are O, Zr_sv, C and H. Each energy is the difference of two self-consistent total energies, with and without the hole (ΔSCF). The hole is spherical and has no spin, and the rest of the core is frozen. The runs have no spin. The electron leaves the slab. Our own classical correction turns the thin slab, with a hole in every cell, into a thick solid with one hole. It treats the hole as a charge in a layered dielectric (after Komsa and Pasquarello, Phys. Rev. Lett. 110, 095505, 2013), whose permittivity is the slab's own answer to a field in r²SCAN. With a hole the bands' fillings are held, with few or no empty bands, so VASP's warnings of too few bands and of their order are expected. The energy is minimised until a step gains under 3 meV, or for at most 16 steps (twice, if those still gain over 30), in PBEsol from the ground state's orbitals, and then in each other functional from the last one's. That aims at the state which grows out of the ground state, though where the hole pulls an empty level down, electrons can drift into it. Charges are Bader's, from critic2, and count the hole's own. They're only a rough guide to a shift, since a hole makes its atom's basin swell, and the border between two atoms of one element moves easily. So a species' gain of Bader electrons overstates what the hole draws from the slab, most of all where its atom is bonded to the surface. A bond here is a distance within about 0.4 Å of the sum of two covalent radii.", "scale": "The calculation gives only differences, so each functional is made to match one measured line of each element, which no shift depends on: O 1s at 539.9 eV in H2O gas (as given by Ozaki et al., 2016); C 1s at 290.84 eV in CH4 gas (as given by Wang and Chong, 2025); Zr 3d5/2 at 178.8 eV from the Fermi level in zirconium (as given by the X-Ray Data Booklet), with HSE06 made to match r²SCAN on ZrCl4 gas instead. ", "known_errors": "Our lab check was on OH, water and small molecules on oxides, half of them on TiO₂. r²SCAN missed 14 measured shifts between two lines of one element in one sample by 0.30 eV on average, or 11% of their mean size (HSE06 by 0.31 eV and PBEsol by 0.29 eV), and by 1.1 at most, and had the right sign in 14 of the 14 of 0.2 eV or more. It missed 4 distances between lines of unlike elements by 0.34 eV on average, or 0.16% (HSE06 by 0.26 eV and PBEsol by 0.53 eV), and by 0.5 at most. That met our own marks. It had no case like this one, with such a species on this sort of substrate, so these values' errors may be larger. A transition metal's own line in a compound is less sure: r²SCAN missed 6 measured shifts of Ti, Cr, Fe and Co between gases by 0.45 eV on average, or 18% (HSE06 by 0.30 eV). The scale of Zr is set in a metallic crystal, and carries over to other materials less well. On such scales r²SCAN's binding energies of gases were off from measurements by -0.1 to +0.1 eV for Sn, -1.2 to -0.3 eV for Ti, -1.1 to -0.3 eV for Cr, +0.3 to +0.4 eV for Fe and +0.2 to +0.9 eV for Co (at most 0.3%), and no other element was tested. A distance between such a line and another element's has that error too, and shifts between like compounds should be surer. On the molecules by which we chose the PAW files, r²SCAN's shifts differed on average from those of all-electron PySCF, whose whole core relaxes, by 0.03 eV for O (2%; 8 molecules; 0.05 eV in the final-state part alone), 0.05 eV for C (1%; 10 molecules; 0.03 eV in the final-state part alone) and 0.05 eV for Zr (2%; 4 molecules; 0.05 eV in the final-state part alone). In tests on a few insulators and semiconductors, a line moved by 0.03 eV on average and 0.16 at most with the holes twice as far apart, at the same coverage (21 holes, in PBEsol); by 0.03 eV on average and 0.10 at most with a thicker slab (9 holes, in PBEsol); by 0.01 eV on average and 0.08 at most with a finer k-mesh (15 holes, in PBEsol); by 0.03 eV on average and 0.13 at most with a cutoff of 600 eV and exact projectors (9 holes, in r²SCAN). Between our thin slabs of one compound, the distance of the substrate's own lines from each other varies by up to about 0.4 eV (0.7 in SrTiO₃). No shift of a surface species from a free molecule was checked against measurements, and such a one also has the error of the face's vacuum level. The lines are for this coverage, and include the field of the species in the other cells. In three PBEsol tests outside metals, a quarter of the coverage moved a line by 0.14 to 0.37 eV, or 14 to 27% of the species' change to the vacuum level. A line also depends on its structure: bonds 0.02 Å shorter moved one molecule's Hf 4f by 0.22 eV.", "substrate": {"about": "Its own lines are of a hole on one atom near the clean slab's middle, which is only 4 Å under its outermost atoms, moved by their initial-state shifts to the mean of that element's atoms there.", "binding_energy_eV": {"Zr 3d5/2": {"r²SCAN": 186.73, "HSE06": 186.76, "PBEsol": 186.43}, "O 1s": {"r²SCAN": 535.15, "HSE06": 535.18, "PBEsol": 535.34}}, "standard_deviation_of_those_atoms'_levels_in_r²SCAN_eV": {"Zr": 0.09, "O": 0.29}, "electronic_permittivity_in_the_slab's_middle_in_r²SCAN": 4.9, "change_of_the_vacuum_level_from_the_clean_face's_in_r²SCAN_eV": -0.18}, "lines": [{"line": "O 1s", "atom": "O1", "which_is": "O in acetone, bonded to C, and to Zr of the surface", "atoms_like_it_with_itself": 1, "bond_lengths_ang": {"C": [1.38], "surface Zr": [1.98]}, "height_over_the_clean_face's_outermost_heavy_atom_ang": 0.7, "binding_energy_eV": {"r²SCAN": 535.67, "HSE06": 535.63, "PBEsol": 535.82}, "shifts": [{"from": "the substrate's own line", "eV": {"r²SCAN": 0.52, "HSE06": 0.45, "PBEsol": 0.48}, "initial-state_part_in_r²SCAN_eV": -0.3, "final-state_part_in_r²SCAN_eV": 0.82}, {"from": "free acetone's O bonded to C", "eV": {"r²SCAN": -2.11, "HSE06": -2.17, "PBEsol": -2.07}, "initial-state_part_in_r²SCAN_eV": -0.01, "final-state_part_in_r²SCAN_eV": -2.1}], "in_r²SCAN": {"bader_charge_without_and_with_the_hole_e": [-1.24, -0.73], "species'_gain_of_bader_electrons_with_the_hole": 0.35, "correction_for_the_hole's_images_already_included_eV": 2.38}}, {"line": "C 1s", "atom": "C2", "which_is": "C in acetone, bonded to O and 2 C, and to O of the surface", "atoms_like_it_with_itself": 1, "bond_lengths_ang": {"O": [1.38], "C": [1.52, 1.52], "surface O": [1.46]}, "height_over_the_clean_face's_outermost_heavy_atom_ang": 1.2, "binding_energy_eV": {"r²SCAN": 292.55, "HSE06": 292.67, "PBEsol": 292.59}, "shifts": [{"from": "free acetone's C bonded to O and 2 C", "eV": {"r²SCAN": -1.15, "HSE06": -1.17, "PBEsol": -1.11}, "initial-state_part_in_r²SCAN_eV": 0.84, "final-state_part_in_r²SCAN_eV": -1.99}], "in_r²SCAN": {"bader_charge_without_and_with_the_hole_e": [1.05, -0.06], "species'_gain_of_bader_electrons_with_the_hole": 0.65, "correction_for_the_hole's_images_already_included_eV": 2.49}}, {"line": "C 1s", "atom": "C3", "which_is": "C in acetone, bonded to 3 H and C", "atoms_like_it_with_itself": 2, "bond_lengths_ang": {"H": [1.09, 1.09, 1.09], "C": [1.52]}, "height_over_the_clean_face's_outermost_heavy_atom_ang": 2.3, "binding_energy_eV": {"r²SCAN": 289.44, "HSE06": 289.45, "PBEsol": 289.48}, "shifts": [{"from": "free acetone's C bonded to 3 H and C", "eV": {"r²SCAN": -1.69, "HSE06": -1.72, "PBEsol": -1.66}, "initial-state_part_in_r²SCAN_eV": -0.35, "final-state_part_in_r²SCAN_eV": -1.34}], "in_r²SCAN": {"bader_charge_without_and_with_the_hole_e": [-0.01, -1.13], "species'_gain_of_bader_electrons_with_the_hole": 0.23, "range_of_the_like_atoms'_initial-state_shifts_from_this_one_eV": [0.0, 0.29], "correction_for_the_hole's_images_already_included_eV": 2.68}}, {"line": "Zr 3d5/2", "atom": "Zr4", "which_is": "surface Zr bonded to 5 O, and to O of the species", "atoms_like_it_with_itself": 1, "bond_lengths_ang": {"O": [2.07, 2.09, 2.12, 2.13, 2.26], "species O": [1.98]}, "height_over_the_clean_face's_outermost_heavy_atom_ang": -1.0, "binding_energy_eV": {"r²SCAN": 186.45, "HSE06": 186.49, "PBEsol": 186.16}, "shifts": [{"from": "the substrate's own line", "eV": {"r²SCAN": -0.28, "HSE06": -0.27, "PBEsol": -0.27}, "initial-state_part_in_r²SCAN_eV": -0.45, "final-state_part_in_r²SCAN_eV": 0.17}], "in_r²SCAN": {"bader_charge_without_and_with_the_hole_e": [2.63, 2.68], "correction_for_the_hole's_images_already_included_eV": 2.22}}, {"line": "O 1s", "atom": "O5", "which_is": "surface O bonded to 2 Zr, and to C of the species", "atoms_like_it_with_itself": 1, "bond_lengths_ang": {"Zr": [2.16, 2.24], "species C": [1.46]}, "height_over_the_clean_face's_outermost_heavy_atom_ang": 0.0, "binding_energy_eV": {"r²SCAN": 536.26, "HSE06": 536.28, "PBEsol": 536.41}, "shifts": [{"from": "the substrate's own line", "eV": {"r²SCAN": 1.11, "HSE06": 1.1, "PBEsol": 1.07}, "initial-state_part_in_r²SCAN_eV": 0.6, "final-state_part_in_r²SCAN_eV": 0.51}], "in_r²SCAN": {"bader_charge_without_and_with_the_hole_e": [-1.26, -0.76], "correction_for_the_hole's_images_already_included_eV": 2.34}}], "agreement_of_the_functionals": {"shifts_whose_sign_they_agree_on": 6, "shifts_whose_sign_they_disagree_on": 0, "their_mean_span": "0.06 eV, or 5% of the shifts' mean size"}, "clean_face's_top_atoms'_binding_energies_in_r²SCAN_eV": ["O bonded to 2 Zr, 0.0 Å deep: 534.21", "Zr bonded to 6 O, 1.4 Å deep: 186.75", "O bonded to 3 Zr, 0.4 Å deep: 534.88", "Zr bonded to 7 O, 1.4 Å deep: 186.50", "O bonded to 4 Zr, 2.1 Å deep: 535.05", "O bonded to 3 Zr, 0.9 Å deep: 534.73", "O bonded to 3 Zr, 2.5 Å deep: 534.99"], "structure": {"about": "In Å, with z along the outward normal. The atoms with lines are numbered, and the rest of the species and the slab's nearest atoms follow.", "cell_ang": [[11.97, 0.0, 0.0], [-4.981, 11.115, 0.0], [0.0, 0.0, 22.0]], "atoms": ["O1 0.00 0.00 0.00", "C2 -0.64 1.11 0.49", "C3 0.17 1.78 1.60", "Zr4 0.27 -1.02 -1.67", "O5 -0.78 2.05 -0.62", "C -2.04 0.75 0.97", "H -1.98 0.07 1.81", "H -2.59 1.65 1.29", "H -2.61 0.22 0.20", "H 0.22 1.10 2.45", "H -0.32 2.70 1.91", "H 1.18 1.98 1.25", "O 1.51 -2.68 -1.53", "O -1.02 -2.57 -1.12", "O 2.25 -0.28 -1.88", "O 0.23 -1.22 -3.80", "Zr -2.38 1.74 -2.04", "Zr 0.82 3.29 -1.57", "O 2.28 2.28 -0.69", "O -1.70 -0.24 -2.44", "O -3.99 -1.42 -0.67", "O -1.05 3.23 -2.82", "O -4.26 1.18 -1.55", "O -0.33 5.14 -1.13", "Zr 3.39 -2.05 -2.12", "Zr 0.13 -4.37 -1.55", "O -3.50 3.51 -1.95", "Zr -2.87 -2.25 -2.08", "Zr -5.52 -0.54 -1.58", "Zr -1.48 -0.28 -4.64", "O 1.71 2.41 -3.16"]}, "run_times": ["the ground state of a slab in VASP, in PBEsol and then r²SCAN and then HSE06, with its answer to a field (118 atoms): 2,926 s on 16 vCPUs (AMD EPYC).", "a core hole of a slab in VASP, in PBEsol and then r²SCAN and then HSE06, 5 runs (118 atoms): 1,641 to 1,996 s each on 16 vCPUs (AMD EPYC)."]}